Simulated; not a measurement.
{"formula": "TaVRu", "space_group": "I4mm", "property": "Mössbauer parameters", "of": {"nucleus": "99Ru"}, "method": {"name": "r²SCAN", "program": "dft", "known_error": "In our tests its isomer shifts missed 11 measured ones by 0.06 mm/s on average, of a range of 1.9."}, "notes": ["The parameters are for atoms at rest. Velocities are for the γ ray of 89.4 keV. The coupling is eQVzz, for the excited level's tabulated quadrupole moment Q of +231 mb (Stone, IAEA, INDC(NDS)-0833, 2021).", "The hyperfine field rests on the calculated magnetic order, leaves out its orbital and dipolar parts, which can be as large, and isn't given as a value. In our tests on two oxides, with parallel spins, it was 0.9 and 2.9 times the measured one.", "The isomer shift is against Ru metal, from the density at the nucleus by a straight line that is fitted to the measured shifts of 11 sites. Four of those are complex ions, which we calculated in salts of our own choice. We haven't compared this nucleus's calculated couplings with measured ones.", "Spin–orbit coupling is left out, which can move the gradients at and beside Ta. In our tests it moved some heavy elements' by next to nothing, and Bi's in Bi₂Se₃ by over half.", "The gradients are those of the magnetic state, whose order, uneven filling of the orbitals or slight distortion can give a site a gradient or an asymmetry that the structure's symmetry forbids."], "caution": "The crystal's structure or ground state is in some doubt; see the notes after the results.", "values": {"sites": {"Ru": {"isomer_shift_mm_per_s": 0.03, "quadrupole_coupling_mm_per_s": -0.22, "Vzz_1e21_V_per_m2": -2.87, "asymmetry": 0, "Vzz_axis": "along c", "contact_hyperfine_field_T": null}}}, "structure": {"cell": {"a": 3.084, "c": 9.398}, "sites": [["Ta", "2a", 0, 0, 0], ["V", "2a", 0, 0, 0.3312], ["Ru", "2a", 0, 0, 0.6714]], "relaxed_in": "r²SCAN", "starting_structure": "a calculated one from the Alexandria database"}, "ground_state": {"method": "r²SCAN", "program": "dft", "energy_above_hull_meV_per_atom": 56, "magnetic_order": "antiferromagnetic", "kind_of_order_is_decided_in_this_method": false}, "notes_on_the_results": {"notes": ["At Ru the calculation gives a contact hyperfine field of size 1.8 T.", "By Löwdin's projections, Ru's d orbitals hold 7.33 electrons, and dxy + dx²−y² − (dxz + dyz)/2 − dz² is +0.06, with z along the axis of Vzz. These counts move charge from anions to cations, so they compare only between sites with like neighbours, and to about 0.03 electron. A positive imbalance makes Vzz more positive, but uneven p orbitals, which aren't counted, often outweigh it.", "The remaining notes are on the crystal's structure and ground state.", "The magnetic order is undecided, since the lowest states are too close to rank with confidence. DFT often gives a metal weak moments that the real one lacks, so this one's may not be real."]}, "run_times": {"this_property": ["r²SCAN single point with electric field gradients, 2 runs (6 atoms, spin-polarised): 25 s (2,048 k-points) and 41 s (4,332 k-points) on 16 vCPUs (AMD EPYC).", "r²SCAN single point (6 atoms, 2,250 k-points, spin-polarised): 28 s on 16 vCPUs (AMD EPYC).", "Together these used 25 vCPU-minutes."]}}